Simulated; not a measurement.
{"formula": "PrAuSn", "space_group": "P6_3mc", "property": "Mössbauer parameters", "of": {"nucleus": "197Au"}, "method": {"name": "r²SCAN", "program": "our DFT code", "known_error": "Those of linear gold(I) were 11 to 38% too small, and those of square-planar gold(III) up to 1.9 mm/s off, most of all where the measured one is near zero."}, "notes": ["Spin–orbit coupling is left out, which can move the gradients at and beside Au and Sn. In our tests it moved some heavy elements' by next to nothing, and Bi's in Bi₂Se₃ by over half.", "The line was fitted to shifts from −1.47 to +2.45 mm/s, so one outside that range may be further off.", "The remaining notes are on the crystal's structure and ground state.", "A real form can lie above another if it is made at high pressure or temperature. DFT can also misrank two forms, as r²SCAN puts rutile above anatase, and hcp Co above bcc.", "Pr is calculated as trivalent, with its 4f electrons held in the core, so their moment and levels are left out. Its PAW file is pslibrary's, regenerated with an added f projector that was set by agreement with VASP.", "The ground state's values with spin–orbit coupling are our DFT code's without it, plus the changes that VASP finds in r²SCAN, since our DFT code can't add it with our PAW files that hold 4f electrons in the core."], "values": {"sites": {"Au": {"isomer_shift_mm_per_s": null, "quadrupole_splitting_mm_per_s": 1.16, "Vzz_1e21_V_per_m2": 10.9, "asymmetry": 0, "Vzz_axis": "along c"}}}, "structure": {"cell": {"a": 4.756, "c": 7.803}, "sites": [["Pr", "2a", 0, 0, 0], ["Au", "2b", "1/3", "2/3", 0.188], ["Sn", "2b", "1/3", "2/3", 0.7751]], "relaxed_in": "r²SCAN", "starting_structure": "a calculated one from the Materials Project"}, "ground_state": {"method": "r²SCAN", "program": "our DFT code", "energy_above_hull_meV_per_atom": 14, "magnetic_order_without_4f_moments": "none"}, "notes_on_the_results": {"notes": ["The parameters are for atoms at rest. Velocities are for the γ ray of 77.3 keV. The splitting has the sign of eQVzz, for the ground level's tabulated quadrupole moment Q of +547 mb (Stone, IAEA, INDC(NDS)-0833, 2021).", "At Au the isomer shift comes out as +3.11 mm/s.", "By Löwdin's projections in our DFT code, Au's d orbitals hold 9.61 electrons, and dxy + dx²−y² − (dxz + dyz)/2 − dz² is −0.06, with z along the axis of Vzz. These counts move charge from anions to cations, so they compare only between sites with like neighbours, and to about 0.03 electron. A positive imbalance makes Vzz more positive, but uneven p orbitals, which aren't counted, often outweigh it.", "The isomer shift is against a source in Pt, from the density at the nucleus by a straight line that is fitted to the measured shifts of 12 sites. It misses those by nearly a fifth of their range, so the shift isn't given as a value. Any hyperfine field from the 4f moments of Pr is left out.", "The remaining notes are on the crystal's structure and ground state.", "The crystal lies 14 meV per atom above another structure of this formula, one built by analogy with a form of SmAuSn, in space group F-43m."]}, "run_times": {"this_property": ["Our DFT code, r²SCAN single point with electric field gradients (6 atoms, 3,179 k-points): 2.5 min on 4 vCPUs (Intel Xeon).", "Our DFT code, r²SCAN single point with electric field gradients on a coarser k-mesh as a check (6 atoms, 1,568 k-points): 36 s on 4 vCPUs (Intel Xeon).", "Our DFT code, r²SCAN single point (6 atoms, 847 k-points): 18 s on 4 vCPUs (AMD EPYC).", "Together these used 14 vCPU-minutes."]}}